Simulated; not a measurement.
{"formula": "PuHICl", "space_group": "R3m", "property": "band gap", "method": {"name": "HSE06, without phonons or spin–orbit coupling", "program": "dft", "known_error": "We have no test on such magnets, and in our tests on four magnetic dioxides of actinides HSE06 missed the measured gap by 0.3 eV on average."}, "notes": ["Whether the gap is direct is judged in the zone of the magnetic cell, which is 4 times as large as the crystal's primitive cell and folds its bands.", "Spin–orbit coupling, which is left out, splits a partly filled f shell, and may change this gap markedly.", "The remaining notes are on the crystal's structure and ground state.", "A partly filled 5f shell has several states in r²SCAN, and a calculation can end in one that is up to 0.1 eV per atom above the lowest, with another gap and another ranking of the magnetic orders.", "r²SCAN puts the filled 5f levels of plutonium too high and the empty ones too low, so the real gap may be much wider than r²SCAN's, as it was by 1.5 to 2 eV in our tests of three dioxides.", "r²SCAN+rVV10 can choose the wrong magnetic order, or give one to a crystal that really has none."], "caution": "The crystal's structure or ground state is in some doubt; see the notes after the results.", "structure": {"cell": {"a": 3.982, "c": 21.243}, "sites": [["Pu", "3a", 0, 0, 0], ["H", "3a", 0, 0, 0.3369], ["I", "3a", 0, 0, 0.77], ["Cl", "3a", 0, 0, 0.5871]], "relaxed_in": "r²SCAN+rVV10", "starting_structure": "a calculated one from the Alexandria database"}, "values": {"band_gap_eV": 2.98, "gap_type": "indirect, but nearly direct", "least_direct_gap_eV": 3.0, "band_gap_with_spin_orbit_eV": null}, "ground_state": {"method": "r²SCAN+rVV10", "program": "dft", "energy_above_hull_meV_per_atom": 4, "band_gap_eV": 0.6, "band_gap_with_spin_orbit_eV": 0.48, "magnetic_order": "antiferromagnetic"}, "notes_on_the_results": {"notes": ["HSE06 with spin–orbit coupling isn't set up here for magnets. The change that the coupling makes in r²SCAN+rVV10 would leave a gap of 2.86 eV, but what it does to this partly filled shell there needn't hold in HSE06.", "The remaining notes are on the crystal's structure and ground state.", "The ground state's moments on plutonium are the spins alone, without the orbital moments that spin–orbit coupling brings. The real moments on plutonium, and their order, may be quite different, or they may vanish.", "In its magnetic order, a distortion shifts atoms by up to 0.02 Å, which is averaged out in the structure that is given."]}, "run_times": {"this_property": ["HSE06 single point with band energies, 2 runs (16 atoms, 3×3×3 k-mesh, bands at 7 k-points, spin-polarised): 14 to 31 min each on 16 vCPUs.", "PBEsol+U single point, 2 runs (16 atoms, 6 k-points, spin-polarised): 15 s to 2.8 min each on 4 vCPUs (Intel Xeon).", "PBEsol+U search for the lowest filling of the orbitals (16 atoms, 6 k-points, spin-polarised, light settings): 3.9 min on 4 vCPUs (Intel Xeon).", "Together these used 12 vCPU-hours."]}}